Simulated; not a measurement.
{"formula": "SrCaAg2Zn2", "space_group": "P-3m1", "property": "relaxed structure and formation energy", "method": {"name": "r²SCAN", "program": "dft", "known_error": "On alloys and other crystals with few anions or none in our tests, it missed measured formation enthalpies by 0.05 eV per atom and volumes by 1.5% on average. Its competing phases and elements may have used any of our builds. Put on one zero, their energies agreed within 0.13 meV per atom in nine of ten, but about one magnetic run in fifty ended in another state."}, "notes": ["A learned potential took the relaxation's first steps, and DFT finished it. No distortion of lower symmetry was looked for, except any that an order of spins or orbitals brings, so the crystal may be unstable against one.", "The hull is built from a list of measured and predicted phases of these elements, in the same method. Most of those were relaxed by a learned potential and then loosely by DFT, which in a few left the potential's cell as it was.", "In our tests the cohesive energies of 22 transition metals missed by 0.4 eV per atom on average, and a compound carries its elements' errors in proportion.", "The states at the Fermi level are averaged over about 0.1 eV.", "The formation energy is relative to fcc Sr (ferromagnetic in r²SCAN, unlike the real metal; the moments lower that metal by about 8 meV per Sr atom), fcc Ca, fcc Ag and hcp Zn.", "Our list of phases has no other structure of this formula, so none was compared."], "structure": {"cell": {"a": 4.574, "c": 8.006}, "sites": [["Sr", "1a", 0, 0, 0], ["Ca", "1b", 0, 0, 0.5], ["Ag", "2d", "1/3", "2/3", 0.2785], ["Zn", "2d", "1/3", "2/3", 0.7213]], "relaxed_in": "r²SCAN", "before_relaxation": {"source": "a calculated one from the Alexandria database", "space_group": "P-3m1", "cell": {"a": 4.675, "c": 7.803}, "sites": [["Sr", "1a", 0, 0, 0], ["Ca", "1b", 0, 0, 0.5], ["Ag", "2d", "1/3", "2/3", 0.2795], ["Zn", "2d", "1/3", "2/3", 0.7216]]}}, "values": {"formation_energy_eV_per_atom": -0.274, "energy_above_hull_meV_per_atom": 29, "cohesive_energy_eV_per_atom": 2.37, "band_gap_eV": 0.0, "states_at_fermi_level_per_eV_per_atom": 0.52, "unenhanced_sommerfeld_coefficient_mJ_per_K2_per_mol_of_atoms": 1.23, "density_g_per_cm3": 5.43, "volume_Å3_per_atom": 24.18, "magnetic_order": "none", "dimensions_of_bonding": 3, "is_polar": false, "nearest_neighbours_Å": {"Ag–Zn": 2.64, "Ca–Zn": 3.18, "Sr–Ag": 3.46}, "neighbours": {"Sr": "6 Ag at 3.46 Å and 6 Zn at 3.46 Å", "Ca": "6 Zn at 3.18 Å and 6 Ag at 3.18 Å", "Ag": "3 Zn at 2.64 Å, 3 Ca at 3.18 Å and 3 Sr at 3.46 Å", "Zn": "3 Ag at 2.64 Å, 3 Ca at 3.18 Å and 3 Sr at 3.46 Å"}, "lowest_mixture_of_other_formulas": [{"formula": "SrAg2", "space_group": "Imma", "share_of_atoms": 0.5, "formation_energy_eV_per_atom": -0.287, "structure_is_from": "the Materials Project"}, {"formula": "CaZn2", "space_group": "Imma", "share_of_atoms": 0.5, "formation_energy_eV_per_atom": -0.318, "structure_is_from": "the Materials Project"}], "energy_above_that_mixture_meV_per_atom": 29}, "notes_on_the_results": {"notes": ["No lower state came from starting with parallel spins."]}, "run_times": {"relaxation_and_ground_state": ["The learned potential PET-MAD, first guess at the structure, which DFT may not use (6 atoms): 16 s on 4 vCPUs (AMD EPYC).", "r²SCAN single point, 5 runs (6 atoms): from 7 s (75 k-points, spin-polarised) to 14 s (726 k-points) on 4 vCPUs (AMD EPYC), summing to 52 s.", "r²SCAN relaxation (6 atoms, 320 k-points, 5 steps): 16 s on 4 vCPUs (AMD EPYC).", "r²SCAN single point with band energies (6 atoms, 375 k-points, bands at 178 k-points): 28 s on 4 vCPUs (AMD EPYC).", "Together these used 7.5 vCPU-minutes."]}}